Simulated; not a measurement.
{"material": "amorphous Tb₂O₃ on 4H-SiC", "family": "amorphous insulators on GaN and silicon carbide", "design": {"channel": "4H-SiC", "host": "Tb", "guest": null, "share": 0.1, "nitrogen": 0}, "what": "one cell of amorphous Tb₂O₃", "formula": "Tb38O57", "method": "Quenched from the melt with the learned potential PET-MAD, which also gave the vibrations, and relaxed with its cell in r²SCAN (our DFT code). The gap with vibrations is from one snapshot, so its difference from the gap at rest is noisy. A gap is at Γ. It passes over one filled level for every 20 anions, and up to as many empty ones that are spread over fewer than ten atoms. The optical permittivity is from r²SCAN in VASP.", "check_against_measurements": {"summary": "Barriers for holes were compared with 18 photoemission values from three groups, mostly of simple oxides on GaN. A change of insulator within one group's values was 0.63 eV off, against 1.03 eV for predicting no change, but among the metal oxides alone it was hardly better than predicting no change. Barriers for electrons failed the same check (1.6 eV off, no better than no change), and oxynitrides, the interface's own dipole and the other properties are unchecked.", "properties": {"barrier for holes": {"bar": "missed, with an error in a change of 0.63 eV, where 0.5 was allowed and predicting no change gives 1.03", "least_change_taken_as_resolved": "0.65 eV"}}, "failed": {"barrier for electrons": "an error in a change of 1.63 eV, against a bar of 0.50 and 1.60 for predicting no change"}}, "known_limit": "Against 12 measured cases on GaN and SiC, ten of this method's conduction edges were within about 0.8 eV, as often high as low. MgO's was about 3 eV too low, and that of an oxide of Al and Ti 1.5 eV too high. So a change in the barrier for electrons between insulators was no better than predicting none. Where our DFT code holds a lanthanide's 4f shell in the core, it uses pslibrary's PAW files with an added f projector. That projector was set by agreement with VASP, so a repeat in VASP isn't wholly independent.", "caveats": ["The learned potential treated Tb as Y. DFT has Tb with its 4f shell in the core, so the edges leave out any 4f levels.", "By our own rule, a cell is partly crystallised if its cations' strongest Bragg peak is over half a perfect crystal's. Glassy ones have 0.15 to 0.4 of it, and some lie between.", "The hybrid's gaps of these glasses can miss those of real films by about 2 eV either way. Silica's is 9.9 eV against a measured 8.9 (Afanas'ev and Stesmans, 2000), and MgO's barriers on GaN are 2.3 eV for holes and 0.1 for electrons, against a measured 1.2 and 2.8 (Supardan and colleagues, 2019)."], "quench_ps": 13.8, "partly_crystallised": false, "density_g_cm3": 7.866, "optical_permittivity_zz": 3.862, "gap_ev": {"r2scan": 3.909, "hse06": 4.887, "dielectric_dependent_pbe0": 5.698, "dielectric_dependent_pbe0_with_vibrations": 5.532}, "cations": {"Tb": {"anions_around": 6.079, "median_bond_angstrom": 2.291}}, "largest_force_left_ev_angstrom": 0.032, "structure_from_learned_potential": {"lattice_angstrom": [[11.309, 0.0, 0.0], [0.0, 11.309, 0.0], [0.0, 0.0, 11.309]], "sites_fractional": [["Tb", 0.7448, 0.1055, 0.0388], ["O", 0.9286, 0.108, 0.3644], ["Tb", 0.2272, 0.0536, 0.7968], ["Tb", 0.2979, 0.2834, 0.6159], ["O", 0.3155, 0.5977, 0.7383], ["Tb", 0.9967, 0.6365, 0.3541], ["Tb", 0.1868, 0.584, 0.5899], ["O", 0.8693, 0.8122, 0.8287], ["O", 0.5566, 0.7866, 0.1654], ["Tb", 0.9902, 0.243, 0.8612], ["O", 0.0965, 0.0993, 0.9451], ["O", 0.3845, 0.3147, 0.0323], ["O", 0.2962, 0.6934, 0.4532], ["Tb", 0.283, 0.4491, 0.135], ["O", 0.3921, 0.3769, 0.7723], ["Tb", 0.2274, 0.4396, 0.8566], ["O", 0.0326, 0.7891, 0.4605], ["Tb", 0.7516, 0.0491, 0.3853], ["O", 0.4616, 0.7863, 0.9125], ["O", 0.1372, 0.1008, 0.2116], ["O", 0.3205, 0.8126, 0.1529], ["Tb", 0.2447, 0.1723, 0.0681], ["O", 0.3271, 0.903, 0.6935], ["Tb", 0.499, 0.5476, 0.7531], ["Tb", 0.1376, 0.3741, 0.3698], ["Tb", 0.4773, 0.2287, 0.865], ["O", 0.5397, 0.4902, 0.5722], ["Tb", 0.7236, 0.4091, 0.9582], ["O", 0.5768, 0.6835, 0.3954], ["O", 0.57, 0.3774, 0.3364], ["O", 0.1438, 0.9942, 0.4247], ["Tb", 0.4529, 0.9383, 0.0584], ["O", 0.0847, 0.9795, 0.673], ["O", 0.873, 0.6317, 0.63], ["Tb", 0.5163, 0.2526, 0.1882], ["O", 0.4084, 0.5695, 0.2209], ["O", 0.6173, 0.9738, 0.7232], ["O", 0.8691, 0.4482, 0.8332], ["Tb", 0.1596, 0.7172, 0.09], ["Tb", 0.7139, 0.7296, 0.2566], ["O", 0.0145, 0.7637, 0.2042], ["O", 0.1131, 0.7358, 0.6951], ["Tb", 0.4399, 0.5172, 0.4045], ["O", 0.5773, 0.5337, 0.9328], ["O", 0.1617, 0.2263, 0.4855], ["Tb", 0.6974, 0.6096, 0.5402], ["O", 0.7798, 0.4942, 0.1255], ["O", 0.3842, 0.9396, 0.4358], ["Tb", 0.2895, 0.1087, 0.3565], ["O", 0.8023, 0.8751, 0.3286], ["O", 0.4196, 0.1964, 0.4897], ["O", 0.7089, 0.1778, 0.2337], ["Tb", 0.414, 0.7833, 0.3206], ["O", 0.2924, 0.5881, 0.9888], ["O", 0.9588, 0.3576, 0.2709], ["O", 0.763, 0.4043, 0.508], ["O", 0.2893, 0.3017, 0.2593], ["Tb", 0.9415, 0.832, 0.6326], ["O", 0.6456, 0.1179, 0.5263], ["Tb", 0.4725, 0.6481, 0.0505], ["O", 0.8841, 0.2796, 0.0308], ["O", 0.0421, 0.4963, 0.4846], ["O", 0.3578, 0.0704, 0.9466], ["O", 0.173, 0.2474, 0.7704], ["Tb", 0.9659, 0.1797, 0.1878], ["Tb", 0.9786, 0.4567, 0.0918], ["O", 0.6329, 0.2657, 0.7389], ["Tb", 0.4753, 0.0205, 0.5966], ["Tb", 0.5943, 0.3029, 0.543], ["O", 0.6234, 0.6894, 0.7021], ["Tb", 0.9176, 0.4264, 0.627], ["O", 0.8548, 0.0876, 0.8707], ["Tb", 0.2148, 0.8616, 0.5375], ["Tb", 0.0056, 0.9277, 0.3003], ["O", 0.0875, 0.4836, 0.7323], ["O", 0.8097, 0.5941, 0.3573], ["Tb", 0.0187, 0.1092, 0.5443], ["O", 0.2862, 0.4413, 0.4944], ["O", 0.8548, 0.9933, 0.569], ["O", 0.1241, 0.5324, 0.2234], ["O", 0.9046, 0.0064, 0.1164], ["O", 0.6318, 0.9641, 0.99], ["O", 0.1478, 0.8439, 0.9402], ["Tb", 0.7555, 0.1091, 0.6998], ["O", 0.4137, 0.0897, 0.1919], ["O", 0.0389, 0.6006, 0.9837], ["O", 0.3851, 0.1372, 0.7157], ["Tb", 0.9767, 0.944, 0.9451], ["Tb", 0.9631, 0.627, 0.8152], ["Tb", 0.2812, 0.7661, 0.8209], ["O", 0.6164, 0.2516, 0.0113], ["Tb", 0.6501, 0.832, 0.8339], ["O", 0.9222, 0.2344, 0.6684], ["O", 0.1331, 0.3498, 0.0177], ["Tb", 0.7679, 0.4052, 0.306]]}, "structure_after_r2scan": {"lattice_angstrom": [[11.338, -0.071, 0.092], [-0.071, 11.46, -0.299], [0.092, -0.299, 11.303]], "sites_fractional": [["Tb", 0.7446, 0.1133, 0.04], ["O", 0.9257, 0.1012, 0.3645], ["Tb", 0.2253, 0.0594, 0.7888], ["Tb", 0.2987, 0.2871, 0.62], ["O", 0.3098, 0.6039, 0.7407], ["Tb", 0.999, 0.6175, 0.356], ["Tb", 0.1855, 0.5852, 0.5872], ["O", 0.8649, 0.8125, 0.8298], ["O", 0.5642, 0.7904, 0.1682], ["Tb", 0.9873, 0.2407, 0.8611], ["O", 0.0953, 0.0997, 0.9459], ["O", 0.3869, 0.3085, 0.0385], ["O", 0.2873, 0.691, 0.4481], ["Tb", 0.2913, 0.4571, 0.1322], ["O", 0.387, 0.382, 0.7843], ["Tb", 0.2135, 0.4549, 0.8586], ["O", 0.0255, 0.7816, 0.4587], ["Tb", 0.7454, 0.0459, 0.377], ["O", 0.4597, 0.79, 0.9088], ["O", 0.1506, 0.1828, 0.234], ["O", 0.3251, 0.8101, 0.1511], ["Tb", 0.2426, 0.1785, 0.0616], ["O", 0.3228, 0.9064, 0.6865], ["Tb", 0.4927, 0.5516, 0.7562], ["Tb", 0.1507, 0.3598, 0.3644], ["Tb", 0.4772, 0.235, 0.8658], ["O", 0.5347, 0.4853, 0.5744], ["Tb", 0.7236, 0.4149, 0.9608], ["O", 0.5781, 0.6718, 0.3927], ["O", 0.5779, 0.3737, 0.3416], ["O", 0.139, 0.9851, 0.404], ["Tb", 0.4478, 0.9428, 0.0591], ["O", 0.084, 0.9777, 0.6631], ["O", 0.8721, 0.6231, 0.6355], ["Tb", 0.509, 0.2592, 0.1915], ["O", 0.4174, 0.581, 0.2187], ["O", 0.6144, 0.974, 0.7214], ["O", 0.8751, 0.4466, 0.841], ["Tb", 0.1602, 0.7137, 0.0894], ["Tb", 0.7148, 0.7078, 0.2528], ["O", 0.002, 0.7408, 0.2025], ["O", 0.1081, 0.74, 0.6969], ["Tb", 0.436, 0.5002, 0.3965], ["O", 0.5835, 0.5389, 0.9314], ["O", 0.1686, 0.2193, 0.4866], ["Tb", 0.6942, 0.6021, 0.5403], ["O", 0.7815, 0.5052, 0.1304], ["O", 0.3809, 0.9368, 0.4336], ["Tb", 0.2926, 0.1022, 0.3611], ["O", 0.791, 0.8657, 0.3279], ["O", 0.4218, 0.1923, 0.49], ["O", 0.7199, 0.1806, 0.2363], ["Tb", 0.4192, 0.771, 0.319], ["O", 0.3002, 0.5898, 0.9919], ["O", 0.9608, 0.3647, 0.2709], ["O", 0.7631, 0.4008, 0.508], ["O", 0.3379, 0.3505, 0.2803], ["Tb", 0.9377, 0.8299, 0.634], ["O", 0.6461, 0.1143, 0.5265], ["Tb", 0.4759, 0.6584, 0.0475], ["O", 0.8854, 0.2805, 0.0363], ["O", 0.0454, 0.4838, 0.4823], ["O", 0.3538, 0.0639, 0.9415], ["O", 0.1667, 0.245, 0.7659], ["Tb", 0.9642, 0.1816, 0.1961], ["Tb", 0.9836, 0.4555, 0.0901], ["O", 0.6333, 0.2677, 0.7406], ["Tb", 0.4749, 0.0195, 0.5951], ["Tb", 0.5961, 0.3011, 0.5442], ["O", 0.6187, 0.6908, 0.7018], ["Tb", 0.9189, 0.4229, 0.6272], ["O", 0.8549, 0.0866, 0.8692], ["Tb", 0.2097, 0.8611, 0.5266], ["Tb", 0.9825, 0.9043, 0.306], ["O", 0.0846, 0.4884, 0.7258], ["O", 0.8104, 0.5884, 0.3665], ["Tb", 0.0183, 0.1061, 0.541], ["O", 0.2855, 0.4385, 0.5049], ["O", 0.8549, 0.9874, 0.5646], ["O", 0.1294, 0.5275, 0.2202], ["O", 0.9094, 0.0033, 0.1198], ["O", 0.6267, 0.9724, 0.9929], ["O", 0.1374, 0.8359, 0.9469], ["Tb", 0.7542, 0.108, 0.697], ["O", 0.4003, 0.0983, 0.1896], ["O", 0.062, 0.5831, 0.9704], ["O", 0.385, 0.142, 0.7149], ["Tb", 0.9742, 0.9447, 0.9447], ["Tb", 0.9648, 0.6316, 0.8165], ["Tb", 0.2785, 0.7772, 0.8168], ["O", 0.6189, 0.257, 0.0151], ["Tb", 0.6476, 0.8376, 0.8322], ["O", 0.9192, 0.231, 0.6678], ["O", 0.1383, 0.3502, 0.0137], ["Tb", 0.7704, 0.4009, 0.3058]]}, "run_times": ["r²SCAN and HSE06 on the channel's crystal in our DFT code (8 atoms): 8 s on 16 vCPUs (Intel Xeon).", "melt, quench and vibrations of the glass with PET-MAD, 6 runs (95 atoms): 2,027 to 2,539 s each on 4 vCPUs (AMD EPYC).", "r²SCAN relaxation of the glass in our DFT code, 6 runs (95 atoms): 109 to 561 s each on 16 vCPUs (AMD EPYC, Intel Xeon).", "levels of the glass in our DFT code, once with HSE06 and twice with dielectric-dependent PBE0, 6 runs (95 atoms): 208 to 405 s each on 16 vCPUs (AMD EPYC).", "melt and quench of the insulator on the channel with PET-MAD, 10 runs (270 atoms): 824 to 5,492 s each on 16 vCPUs (AMD EPYC, Intel Xeon).", "r²SCAN relaxation of the stack in our DFT code, 10 runs (366 atoms): 248 to 428 s each on 16 vCPUs (AMD EPYC, Intel Xeon)."]}